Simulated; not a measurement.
{"formula": "LiYb2Cl5", "space_group": "C2/c", "property": "orbital make-up of the electronic states", "method": {"name": "r²SCAN, with Löwdin's projections of the states", "program": "our DFT code", "known_error": "In our tests on 61 crystals, our DFT code and VASP agreed within 0.05 eV on a centre and 1 point on a share nine times in ten, but another choice of orbitals often changes a share by 10 to 60% of itself, and typically moves a centre by 0.1 eV, or by 0.3 for an early metal's d and 0.7 for a metal's p."}, "notes": ["Our DFT code projects the states on free atoms' orbitals, made orthogonal by Löwdin's method, and our own script averages over energy, so counts and shares are approximate.", "A shell's centre is the mean energy of the middle 80% of its filled states, over all its element's atoms, and its marks are the means around their 10% and 90% points. Its count includes its share of the bonds, so a formally empty shell has one too.", "Energies are from the valence-band top, and states are counted down to −12 eV, or −17 for Yb 5d and Cl 3p. A shell may have gaps between its marks, so its centre is a mean and needn't be a level. Weight in a distant band can pull a mark far out, and the centre too.", "The shares of the highest filled and the lowest empty state are means over any states that are degenerate with them. Those within 0.3 eV can differ, since a flatter band nearby can outweigh that state.", "The d shell of Yb is wide enough to take in part of the neighbours' states, so its weight in the filled states can be too high.", "These states are calculated without spin–orbit coupling, which would split Yb 4f.", "The remaining notes are on the crystal's structure and ground state.", "r²SCAN binds trivalent Yb too weakly, by about 0.6 eV for each Yb atom beyond its usual error, and divalent YbCl₂ by 0.4, in our tests against measurement.", "r²SCAN puts ytterbium's filled 4f states too high, so the real gap may be much wider than r²SCAN's.", "With spin–orbit coupling a gap in r²SCAN is usually too narrow, so it needn't be nearer the real one than the gap without."], "caution": "Some of these results are doubtful; see the notes after them.", "values": {"filled_shells": {"Yb 5d": {"electrons_per_atom": 0.9, "centre_eV": -6.52, "lower_mark_eV": -7.5, "upper_mark_eV": -5.1}, "Yb 4f": {"electrons_per_atom": 14.0, "centre_eV": -0.06, "lower_mark_eV": -0.1, "upper_mark_eV": 0.0}, "Cl 3p": {"electrons_per_atom": 5.5, "centre_eV": -6.07, "lower_mark_eV": -7.4, "upper_mark_eV": -5.1}}, "shares_within_0.3_eV_of_the_valence_band_top_percent": {"Yb 4f": 99}, "shares_within_0.3_eV_of_the_conduction_band_bottom_percent": {"Yb 5d": 35, "Cl 3p": 3, "Yb 4f": 1, "the rest": 61}, "shares_of_the_highest_filled_state_percent": {"Yb 4f": 99, "Cl 3p": 1}, "shares_of_the_lowest_empty_state_percent": {"Yb 5d": 5, "the rest": 94}}, "structure": {"cell": {"a": 15.224, "b": 6.469, "c": 7.112, "beta": 95.66}, "sites": [["Li", "4c", 0.25, 0.25, 0], ["Yb", "8f", 0.1036, 0.2257, 0.5697], ["Cl", "4e", 0, 0.0681, 0.25], ["Cl", "8f", 0.0915, 0.3812, 0.925], ["Cl", "8f", 0.219, 0.0727, 0.3159]], "relaxed_in": "r²SCAN", "starting_structure": "a calculated one from the Materials Project"}, "ground_state": {"method": "r²SCAN", "program": "our DFT code", "energy_above_hull_meV_per_atom": 6, "magnetic_order": "none"}, "notes_on_the_results": {"notes": ["The rest of the states lies in shells that aren't named, such as most elements' outer s, or in no orbital, as between the atoms. At the conduction-band bottom it is so large that the named shells are a poor description. Most metals' empty p shells aren't projected on, so their neighbours' counts and shares take in part of that weight."]}, "run_times": {"this_property": ["Our DFT code, r²SCAN single point with density of states (16 atoms, 100 k-points, 800-point k-mesh for the density of states): 45 s on 16 vCPUs (AMD EPYC)."]}}